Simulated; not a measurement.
{"material": "amorphous Si₅₆La₃₆Al₈ oxynitride with 15% N", "nominal_atomic_percent": {"Al": 3.01, "La": 13.56, "N": 9.35, "O": 52.99, "Si": 21.09}, "how_its_cells_were_made": "The learned potential PET-MAD-S 1.6 cooled 6 melts of about 100 atoms (starting temperature 3600 to 4200 K) at 80 to 93 K/ps, with its pressure corrected to DFT's, to 45% of their starting temperature, and then to 300 K in a few ps. VASP, in r²SCAN+rVV10 without spin, then relaxed each glass's atoms and volume at 0 K. Springs kept the hot anions from pairing. So fast a quench leaves more disorder than a real glass has, and the composition may really crystallise or unmix.", "cell": "Number 3 of 6. One cell's values scatter about the glass's.", "atoms_in_the_cell": {"Al": 3, "La": 14, "N": 9, "O": 54, "Si": 21}, "structure": {"method": "A learned potential's quench, last relaxed in r²SCAN+rVV10 by our DFT code.", "cubic_cell_side_angstrom": 11.077, "positions_angstrom": {"Al": [[9.95, 7.97, 4.92], [9.04, 6.14, 0.98], [3.83, 4.82, 4.48]], "La": [[10.69, 10.08, 2.23], [2.95, 0.57, 7.82], [2.85, 8.65, 10.71], [0.11, 8.48, 7.89], [8.18, 3.0, 7.02], [0.17, 4.82, 8.47], [5.75, 10.96, 4.81], [6.86, 8.82, 8.1], [10.05, 2.92, 0.97], [4.93, 2.21, 1.33], [0.76, 2.5, 4.65], [7.09, 4.22, 3.63], [4.91, 5.41, 8.18], [4.7, 5.93, 1.35]], "N": [[10.86, 6.42, 1.4], [10.24, 9.54, 10.98], [6.33, 0.22, 0.78], [0.23, 0.93, 0.32], [6.68, 3.55, 9.21], [4.46, 10.88, 2.65], [8.42, 0.09, 4.26], [0.87, 4.44, 10.86], [4.65, 4.28, 6.01]], "O": [[6.95, 6.7, 7.32], [8.96, 5.05, 7.96], [7.64, 9.66, 10.2], [2.09, 2.3, 10.0], [9.8, 9.45, 6.02], [9.34, 2.67, 4.81], [8.86, 0.83, 10.71], [10.78, 0.01, 8.82], [4.65, 4.07, 3.09], [4.84, 8.79, 0.83], [9.03, 5.26, 2.57], [0.68, 6.95, 9.86], [0.2, 3.99, 2.82], [2.45, 6.6, 0.69], [8.6, 4.85, 10.91], [10.95, 6.25, 4.26], [1.85, 11.05, 3.77], [0.42, 8.83, 4.21], [7.37, 10.39, 6.52], [0.97, 1.64, 7.04], [2.45, 10.9, 10.13], [8.37, 7.63, 0.54], [3.95, 7.41, 6.44], [8.11, 2.32, 2.53], [0.08, 4.26, 6.1], [3.8, 1.53, 5.57], [1.52, 10.15, 6.28], [4.62, 1.79, 10.11], [1.97, 9.75, 1.63], [3.59, 4.01, 0.39], [6.82, 0.78, 9.14], [5.81, 8.28, 4.71], [4.69, 7.88, 8.83], [2.43, 8.92, 8.31], [5.17, 2.06, 7.59], [6.59, 6.58, 2.8], [7.88, 4.97, 5.66], [3.18, 8.97, 4.52], [3.98, 6.51, 3.93], [9.07, 8.06, 8.97], [9.49, 0.83, 6.75], [2.59, 1.21, 1.43], [10.46, 1.28, 2.95], [2.78, 4.58, 8.93], [1.1, 6.62, 6.62], [6.05, 5.87, 10.34], [6.69, 9.35, 2.62], [2.07, 4.78, 4.69], [6.33, 2.23, 5.26], [9.5, 7.03, 6.35], [8.54, 8.05, 3.89], [4.59, 9.9, 7.09], [10.09, 2.6, 8.54], [6.45, 4.01, 0.97]], "Si": [[4.23, 7.77, 4.86], [5.56, 10.03, 1.6], [7.34, 0.16, 10.57], [6.98, 7.99, 3.46], [2.81, 10.9, 2.39], [1.85, 1.03, 11.01], [10.31, 0.04, 10.42], [6.98, 4.55, 10.58], [5.81, 2.11, 9.12], [8.81, 10.7, 5.81], [8.33, 6.01, 6.82], [0.85, 5.54, 5.46], [1.71, 9.69, 4.79], [10.66, 5.48, 2.8], [10.67, 1.3, 7.79], [8.98, 1.55, 3.68], [0.96, 6.11, 0.2], [3.83, 8.55, 7.62], [4.91, 2.64, 6.02], [2.42, 3.88, 10.37], [8.93, 8.62, 10.49]]}}, "density": {"method": "The volume that VASP's r²SCAN+rVV10 gave after the learned potential's quench.", "known_error": "It was 4% from the measured density (root mean square) in 45 oxide glasses and dense films.", "g_per_cm3": 4.41}, "thermal_conductivity": {"method": "Calculated by the harmonic theory of Allen and Feldman, in r²SCAN+rVV10 without spin, by our plane-wave PAW DFT code. That relaxed the cell's atoms again at its volume, to 0.003 eV/Å, and found its force constants by perturbation theory, at 500 eV and Γ. They were interpolated to 4×4×4 wavevectors, with the long-ranged forces of the Born charges. A mode's diffusivity sums its couplings to the others by the heat flux, and we gave that sum's delta function a Gaussian's standard deviation of 1.3 meV, which is four spacings of the lower half of the modes. The modes have Bose–Einstein statistics, and the structure is frozen at every temperature. Anharmonicity, the long free paths of sound waves, any electrons' heat and a film's interfaces are left out.", "known_error": "It usually reads low, and it failed its check on films. For about 55 bulk oxide glasses at room temperature, it gave a median 0.8 of the measured value, and 0.65 to 1.1 for eight in ten. About a quarter of those were measured as diffusivities, which we multiplied by our own heat capacities. For 19 oxide and nitride films the median was 0.8 too, but that range was 0.5 to 1.6, and it predicted the changes between one laboratory's films no better than assuming none. In–Zn and In–Ga–Zn oxides read 0.45 to 0.75, and no oxide of Hf or Zr could be checked. Other temperatures are nearly unchecked, and the cold values can be much lower still, as Si₃N₄'s was at 100 K.", "cautions": ["Some of these results are doubtful; see the notes after them."], "at_300_k_w_per_m_k": 0.724, "along_x_y_and_z_at_300_k_w_per_m_k": [0.78, 0.697, 0.694], "by_temperature_w_per_m_k": {"100 K": 0.38, "150 K": 0.514, "200 K": 0.607, "250 K": 0.674, "300 K": 0.724, "400 K": 0.79, "500 K": 0.83, "600 K": 0.855}, "notes_on_the_results": {"cautions": ["In this cell, some interpolated modes away from Γ are imaginary, and are left out."]}}, "dielectric_response": {"method": "Perturbation theory in r²SCAN+rVV10 by our DFT code, on a shifted 2×2×2 mesh, with the ions' part from the harmonic modes at Γ. One soft mode can dominate that part in a cell.", "known_error": "These weren't themselves checked against measurements. In 356 oxide cells both constants were a median 2% above those of a method in VASP, whose static constant erred by about 25% against measured oxides. That one was 1.6 to 1.8 times too high for five of nine films with much La or Zr, and only 0.4 to 0.6 of the four highest measured constants, those of Nb₂O₅, SrTa₂O₆, LaLuO₃ and a bismuth borate.", "electronic_dielectric_constant": 3.39, "static_dielectric_constant": 13.3, "mean_born_charges_e": {"Al": 2.84, "La": 4.06, "N": -2.33, "O": -2.04, "Si": 3.15}}, "run_times": ["r²SCAN+rVV10 relaxation, perturbation theory with a field and Allen–Feldman sums in our DFT code (101 atoms): 496 s on 16 vCPUs (AMD EPYC)."]}